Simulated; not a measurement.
{"formula": "ScAg2Ga", "space_group": "P6_3/mmc", "property": "relaxed structure and formation energy", "method": {"name": "r²SCAN", "program": "dft", "known_error": "On alloys and other crystals with few anions or none in our tests, it missed measured formation enthalpies by 0.05 eV per atom and volumes by 1.5% on average. Its competing phases and elements may have used any of our builds. Put on one zero, their energies agreed within 0.13 meV per atom in nine of ten, but about one magnetic run in fifty ended in another state."}, "notes": ["A learned potential took the relaxation's first steps, and DFT finished it. No distortion of lower symmetry was looked for, except any that an order of spins or orbitals brings, so the crystal may be unstable against one.", "The hull is built from a list of measured and predicted phases of these elements, in the same method. Most of those were relaxed by a learned potential and then loosely by DFT, which in a few left the potential's cell as it was.", "In our tests the cohesive energies of 22 transition metals missed by 0.4 eV per atom on average, and a compound carries its elements' errors in proportion.", "The states at the Fermi level are averaged over about 0.1 eV.", "The formation energy is relative to hcp Sc (ferromagnetic in r²SCAN, unlike the real metal; the moments lower that metal by about 40 meV per Sc atom), fcc Ag and α-Ga."], "structure": {"cell": {"a": 4.455, "c": 8.627}, "sites": [["Sc", "2c", "1/3", "2/3", 0.25], ["Ag", "4f", "1/3", "2/3", 0.588], ["Ga", "2a", 0, 0, 0]], "relaxed_in": "r²SCAN", "before_relaxation": {"source": "a guess, made by putting other elements into a known structure and scaling its cell", "space_group": "P6_3/mmc", "cell": {"a": 4.431, "c": 8.797}, "sites": [["Sc", "2c", "1/3", "2/3", 0.25], ["Ag", "4f", "1/3", "2/3", 0.5881], ["Ga", "2a", 0, 0, 0]]}}, "values": {"formation_energy_eV_per_atom": -0.248, "energy_above_hull_meV_per_atom": 110, "cohesive_energy_eV_per_atom": 3.4, "band_gap_eV": 0.0, "states_at_fermi_level_per_eV_per_atom": 0.58, "unenhanced_sommerfeld_coefficient_mJ_per_K2_per_mol_of_atoms": 1.36, "density_g_per_cm3": 7.4, "volume_Å3_per_atom": 18.54, "magnetic_order": "none", "dimensions_of_bonding": 3, "is_polar": false, "nearest_neighbours_Å": {"Ag–Ga": 2.68, "Sc–Ag": 2.92}, "neighbours": {"Sc": "8 Ag (2 at 2.92 and 6 at 2.93 Å) and 6 Ga at 3.36 Å", "Ag": "3 Ga at 2.68 Å, 4 Ag (1 at 2.79 and 3 at 2.99 Å) and 4 Sc (1 at 2.92 and 3 at 2.93 Å)", "Ga": "6 Ag at 2.68 Å and 6 Sc at 3.36 Å"}, "lowest_mixture_of_other_formulas": [{"formula": "Sc2AgGa3", "space_group": "P3m1", "share_of_atoms": 0.5, "formation_energy_eV_per_atom": -0.56, "structure_is_by_analogy": true}, {"formula": "ScAg4", "space_group": "I4/m", "share_of_atoms": 0.417, "formation_energy_eV_per_atom": -0.187, "structure_is_from": "the Materials Project"}, {"formula": "Ag", "share_of_atoms": 0.083}], "energy_above_that_mixture_meV_per_atom": 110}, "notes_on_the_results": {"notes": ["Another structure of this formula, one built by analogy with a form of ScAg₂Al, in space group Fm-3m, lies 40 meV per atom below the crystal. That structure has a formation energy of −0.288 eV per atom and 17.5 Å³ per atom, and is listed with 4 atoms in its primitive cell. On its own mesh of k-points, that structure's gap is zero in r²SCAN.", "No lower state came from starting with parallel or opposed spins."]}, "run_times": {"relaxation_and_ground_state": ["The learned potential PET-MAD, first guess at the structure, which DFT may not use (8 atoms): 13 s on 4 vCPUs (Intel Xeon).", "r²SCAN single point, 8 runs: from 9 s (8 atoms, 256 k-points, light settings) to 45 s (16 atoms, 128 k-points, spin-polarised, light settings) on 4 vCPUs (Intel Xeon), summing to 2.5 min.", "r²SCAN single point, 2 runs (16 atoms, 128 k-points, spin-polarised, light settings): 8 to 9 s each on 16 vCPUs (AMD EPYC).", "r²SCAN relaxation (8 atoms, 405 k-points, 5 steps): 21 s on 4 vCPUs (Intel Xeon).", "r²SCAN single point with band energies (8 atoms, 405 k-points, bands at 147 k-points): 25 s on 4 vCPUs (Intel Xeon).", "Together these used 18 vCPU-minutes."]}}